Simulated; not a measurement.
{"formula": "TlMn2SbCl8", "space_group": "C2/m", "property": "effective masses", "method": {"name": "r²SCAN+U+rVV10 without spin–orbit coupling or phonons, as the bare bands' conductivity masses, averaged over each edge's carriers at 300 K", "program": "Our DFT code and BoltzTraP2 26.3.1", "known_error": "We have no test on magnets, whose masses depend strongly on the functional and the U."}, "notes": ["A carrier's mass is the harmonic mean over directions.", "The distance to the next band is the least at one k-point, among the states within 0.1 eV of the edge.", "The masses are averaged over magnetic domains.", "Spin–orbit coupling on its heavy atoms can change the masses markedly.", "The moments are held in their order, which a real crystal may have lost at 300 K. Another order, even of nearly the same energy, can halve or double a heavy mass.", "These masses can depend strongly on the U, and with the same U two codes differed by a quarter in one of our tests. Real carriers in such a crystal may hop as small polarons, which are left out.", "The remaining notes are on the crystal's structure and ground state.", "In our tests on five chlorides and bromides, the gap in r²SCAN with a U was up to 1.5 eV too narrow.", "With spin–orbit coupling a gap in r²SCAN+U+rVV10 is usually too narrow, so it needn't be nearer the real one than the gap without.", "r²SCAN+U+rVV10 can choose the wrong magnetic order, or give one to a crystal that really has none."], "caution": "The crystal's structure or ground state is in some doubt; see the notes after the results.", "values": {"electron_mass_mₑ": 0.97, "electron_masses_by_direction_mₑ": {"along b": 0.58, "at 10° from c": 0.91, "at 10° from the normal to the bc plane": 3.5}, "electron_density_of_states_mass_mₑ": 1.1, "effective_density_of_conduction_states_at_300_K_per_cm3": 3e+19, "distance_to_the_next_conduction_band_of_its_spin_eV": 0.13, "hole_mass_mₑ": 2.1, "hole_masses_by_direction_mₑ": {"at 6° from the normal to the bc plane": 1.1, "at 6° from c": 3.8, "along b": 4.3}, "hole_density_of_states_mass_mₑ": 2.3, "effective_density_of_valence_states_at_300_K_per_cm3": 8.9e+19, "distance_to_the_next_valence_band_of_its_spin_eV": 0.08}, "structure": {"cell": {"a": 13.771, "b": 7.022, "c": 7.235, "beta": 106}, "sites": [["Tl", "2a", 0, 0, 0], ["Mn", "4i", 0.2148, 0, 0.6527], ["Sb", "2d", 0, 0.5, 0.5], ["Cl", "4i", 0.188, 0, 0.3269], ["Cl", "4i", 0.3961, 0, 0.7691], ["Cl", "8j", 0.1121, 0.246, 0.7441]], "relaxed_in": "r²SCAN+U+rVV10 (U = 1.7 eV on Mn)", "starting_structure": "a calculated one from the Alexandria database"}, "ground_state": {"method": "r²SCAN+U+rVV10", "program": "our DFT code", "energy_above_hull_meV_per_atom": 136, "magnetic_order": "antiferromagnetic"}, "repeats": [{"of": "a calculation of effective masses", "report": ["Carrier masses, on the structure that our DFT code relaxed, by BoltzTraP2 on VASP's bands in r²SCAN+U+rVV10 without spin–orbit coupling, whose gap is 2.65 eV. They are averaged over the carriers in all of a band edge's valleys at 300 K, with one relaxation time, and over magnetic domains.", "Electrons: 0.59 mₑ along b, 0.92 at 10° from c and 3.44 at 10° from the normal to the bc plane, with a harmonic mean of 0.97. Their density-of-states mass, with all bands and valleys, is 1.14 mₑ. At the edge's own wavevector, the next band of its spin lies 0.21 eV higher. Among the states within 0.1 eV of the edge, that vertical distance falls to about 0.13 eV.", "Holes: 1.21 mₑ at 2° from the normal to the bc plane, 4.83 at 2° from c and 5.27 along b, with a harmonic mean of 2.46. Their density-of-states mass, with all bands and valleys, is 2.78 mₑ. At the edge's own wavevector, the next band of its spin lies 0.14 eV lower. Among the states within 0.1 eV of the edge, that vertical distance falls to about 0.05 eV.", "The magnetic cell is twice as large as the crystal's primitive cell. That folds the bands, so the next band can be the same one, brought from another wavevector.", "Each run chooses its own uniform k-mesh, which here has 80 points, so part of any difference from another run may be the mesh's.", "These masses can depend strongly on the U, and with the same U two codes differed by a quarter in one of our tests. Real carriers in such a crystal may hop as small polarons, which are left out."], "run_times": {"this_calculation": ["Our DFT code, r²SCAN+U+rVV10 single point, 2 runs (24 atoms, spin-polarised): 25 s (18 k-points) and 28 s (60 k-points) on 16 vCPUs (Intel Xeon).", "BoltzTraP2, band interpolation and Boltzmann transport (24 atoms, 14 bands, 554 irreducible k-points): 9 s on 4 vCPUs (Intel Xeon)."]}}], "notes_on_the_results": {"notes": ["The magnetic cell is twice as large as the crystal's primitive cell. That folds the bands, so the next band can be the same one, brought from another wavevector.", "The remaining notes are on the crystal's structure and ground state.", "The crystal's relaxation moved far from the starting structure."]}, "run_times": {"this_property": ["Our DFT code, r²SCAN+U+rVV10 single point with band energies, 5 runs (24 atoms, 72 k-points, spin-polarised): from 73 s (bands at 42 k-points) to 4.1 min (bands at 320 k-points) on 16 vCPUs (Intel Xeon), summing to 13 min.", "BoltzTraP2, band interpolation and Boltzmann transport (24 atoms, 12 bands, 557 irreducible k-points): 7 s on 4 vCPUs (AMD EPYC).", "Together these used 3.5 vCPU-hours."]}}